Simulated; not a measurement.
{"material": "amorphous Zn₁O₀.₇₃N₀.₁₈ on monolayer WS₂", "family": "amorphous insulators on monolayer channels", "design": {"channel": "WS2", "host": "Zn", "guest": null, "share": 0.3, "nitrogen": 0.2}, "what": "one periodic stack of amorphous Zn₁O₀.₇₃N₀.₁₈ and monolayer WS₂, with two interfaces", "formula": "W12Zn84H8N16O64S24", "method": "A stack is periodic, with one perfect trigonal prismatic sheet of 12 formula units between the two faces of a film of the insulator. The film was melted and quenched alone by the learned potential PET-MAD, with every mass set to 25 u, and four hydrogens on each face, which extra anions balance (two H₂O in an oxide). Restraints kept it within 21 Å, the anions apart, and each hydrogen on an anion near its face. That potential, with D3's dispersion, laid the sheet on the film and set the stack's height. Then r²SCAN+rVV10 relaxed its atoms for up to about eight steps at Γ, and r²SCAN at one other k-point lined up the sheet and the film's middle by the potentials at their atoms. The insulator's edges are medians over 5 cells of the glass alone, which PET-MAD quenched and r²SCAN relaxed. They are from PBE0 with 1/ε∞ of exact exchange, in one snapshot of PET-MAD's zero-point and 300 K vibrations. The sheet is cut from the 2H crystal, as r²SCAN+rVV10 relaxes that. Its edges are the free sheet's in HSE06, each moved as spin–orbit coupling moves r²SCAN's. The code is our DFT code, but for the crystal, the spin–orbit shifts and the glass's ε∞, which are VASP's.", "check_against_measurements": {"summary": "This method failed its check, against 20 barriers for holes by photoemission on MoS₂ and WS₂ of one or more layers. A change of insulator was 1.31 eV off (root mean square), where 0.5 was allowed and predicting no change gives 1.28. The values were 1.0 eV off, and the worst, one each of TiO₂ and ZnO, 2.5 eV. Three changes of channel on silica were 0.95 eV off, against 0.57. Six conduction edges by internal photoemission were from 0.4 eV too low to 1.4 eV too high. These figures are from before hydrogen was tethered to the anions in the melt. The channel's gap, which the barrier for electrons subtracts, is unchecked, as are the density, the permittivity and the bonds.", "properties": {}}, "caveats": ["The barriers rest on the dipoles of the film's faces, which the potential and the assumed amount of hydrogen set, and the standard errors leave that out. The potential feels no long-range field, and nothing keeps a film unpolarised. So a stack's barriers are for the film's middle, between faces whose own can differ by 2 eV. An insulator that is grown on a sheet may meet it quite differently, and its screening of the sheet's gap isn't included.", "A stack has a gap if r²SCAN gives it over 0.3 eV at its one k-point. The others are averaged in, and the mean is unsound if they are the majority.", "By our own rule, a cell is partly crystallised if its cations' strongest Bragg peak is over half a perfect crystal's. Glassy ones have 0.15 to 0.4 of it, and some lie between.", "The hybrid's gaps of these glasses can miss those of real films by about 2 eV either way. Silica's is 9.9 eV against a measured 8.9 (Afanas'ev and Stesmans, 2000).", "The quick quench leaves defects in some films, such as molecules of water, or silicon with under four anions."], "this_stack": {"electron_barrier_ev": -0.415, "hole_barrier_ev": 0.484, "r2scan_gap_at_one_k_point_ev": 1.186}, "mean_of_all_stacks": {"electron_barrier_ev": 0.245, "hole_barrier_ev": -0.177, "percent_with_a_gap": 100.0}, "partly_crystallised": false, "strongest_bragg_peak_of_the_cations": 0.286, "closest_pair_across_without_hydrogen": {"atoms": "S–N", "angstrom": 2.68}, "hydrogens_on_no_anion": 0, "oxygens_with_two_or_more_hydrogens": 0, "quench_ps": 16.8, "structure_from_learned_potential": {"lattice_angstrom": [[10.97, 0.0, 0.0], [-5.485, 9.5, 0.0], [0.0, 0.0, 27.177]], "sites_fractional": [["W", 0.1776, 0.6959, 0.0568], ["S", 0.843, 0.361, 0.0006], ["S", 0.8448, 0.3633, 0.1156], ["W", 0.345, 0.0283, 0.0574], ["S", 0.0101, 0.695, 0.9996], ["S", 0.012, 0.6957, 0.1147], ["W", 0.177, 0.1955, 0.057], ["S", 0.8439, 0.8629, 0.0004], ["S", 0.8452, 0.8615, 0.1153], ["W", 0.3459, 0.5289, 0.0572], ["S", 0.0091, 0.1951, 0.9999], ["S", 0.0126, 0.1967, 0.1158], ["W", 0.5102, 0.8609, 0.0588], ["S", 0.1767, 0.5276, 0.0006], ["S", 0.1793, 0.5299, 0.1139], ["W", 0.5118, 0.3626, 0.0569], ["S", 0.1776, 0.0282, 0.9996], ["S", 0.1789, 0.0298, 0.1141], ["W", 0.6777, 0.6949, 0.0578], ["S", 0.3439, 0.3619, 0.9996], ["S", 0.3446, 0.3617, 0.1141], ["W", 0.8454, 0.0295, 0.0587], ["S", 0.5126, 0.6967, 0.0002], ["S", 0.5105, 0.694, 0.1157], ["W", 0.6775, 0.196, 0.0589], ["S", 0.3465, 0.862, 0.9998], ["S", 0.3421, 0.8606, 0.1148], ["W", 0.8445, 0.5288, 0.0576], ["S", 0.5128, 0.1953, 1.0], ["S", 0.51, 0.1967, 0.1149], ["W", 0.0112, 0.8619, 0.0572], ["S", 0.6792, 0.5296, 0.9999], ["S", 0.6776, 0.5284, 0.1149], ["W", 0.0101, 0.3609, 0.0577], ["S", 0.6778, 0.0298, 0.0032], ["S", 0.6773, 0.0286, 0.1166], ["O", 0.6383, 0.456, 0.4296], ["Zn", 0.5854, 0.6608, 0.6801], ["Zn", 0.397, 0.0148, 0.7121], ["O", 0.0601, 0.8987, 0.2175], ["Zn", 0.6198, 0.2373, 0.3181], ["O", 0.3523, 0.6758, 0.2401], ["Zn", 0.1023, 0.0858, 0.8324], ["Zn", 0.1866, 0.3608, 0.7924], ["Zn", 0.5007, 0.9876, 0.6024], ["O", 0.7415, 0.453, 0.3273], ["O", 0.1601, 0.9517, 0.824], ["O", 0.6442, 0.6921, 0.5085], ["Zn", 0.8054, 0.0614, 0.5444], ["Zn", 0.6281, 0.2221, 0.7844], ["Zn", 0.2627, 0.6918, 0.5432], ["O", 0.9382, 0.1188, 0.257], ["Zn", 0.0495, 0.5217, 0.644], ["O", 0.8902, 0.8288, 0.3066], ["Zn", 0.8923, 0.8922, 0.6154], ["Zn", 0.5571, 0.1803, 0.2213], ["O", 0.3002, 0.8248, 0.5966], ["Zn", 0.4738, 0.8811, 0.3348], ["O", 0.8823, 0.9368, 0.546], ["Zn", 0.3849, 0.0828, 0.5368], ["Zn", 0.9515, 0.2015, 0.6456], ["O", 0.0458, 0.3462, 0.7436], ["O", 0.3895, 0.6085, 0.5559], ["Zn", 0.3439, 0.2822, 0.2853], ["Zn", 0.916, 0.4441, 0.8345], ["Zn", 0.4615, 0.8702, 0.2328], ["Zn", 0.7528, 0.6181, 0.4743], ["O", 0.3923, 0.9038, 0.7748], ["O", 0.1319, 0.33, 0.5097], ["O", 0.5172, 0.3004, 0.263], ["N", 0.5273, 0.2187, 0.72], ["N", 0.0713, 0.6213, 0.8136], ["O", 0.7367, 0.4784, 0.5673], ["N", 0.1518, 0.8817, 0.3913], ["O", 0.0983, 0.0858, 0.4649], ["O", 0.5953, 0.9411, 0.5517], ["N", 0.7963, 0.7593, 0.414], ["O", 0.0637, 0.5574, 0.5722], ["O", 0.2089, 0.9749, 0.6853], ["Zn", 0.0422, 0.9305, 0.5152], ["Zn", 0.5286, 0.3663, 0.5671], ["Zn", 0.343, 0.4825, 0.6105], ["Zn", 0.7714, 0.1124, 0.2826], ["O", 0.6903, 0.8147, 0.6318], ["O", 0.7179, 0.0999, 0.794], ["O", 0.3012, 0.5709, 0.7826], ["N", 0.421, 0.9986, 0.2045], ["Zn", 0.0047, 0.2471, 0.8847], ["Zn", 0.6133, 0.7301, 0.4041], ["N", 0.1388, 0.6556, 0.6978], ["Zn", 0.5298, 0.3114, 0.88], ["O", 0.0293, 0.0873, 0.3586], ["Zn", 0.3455, 0.4131, 0.8869], ["O", 0.8689, 0.3009, 0.8793], ["O", 0.0359, 0.6377, 0.2895], ["O", 0.2973, 0.6984, 0.354], ["O", 0.9407, 0.033, 0.8859], ["Zn", 0.3504, 0.0131, 0.8257], ["O", 0.7946, 0.1363, 0.6902], ["Zn", 0.4229, 0.5593, 0.2593], ["Zn", 0.2291, 0.2153, 0.5157], ["O", 0.0295, 0.0748, 0.6489], ["Zn", 0.8697, 0.3949, 0.3699], ["O", 0.4858, 0.9293, 0.6713], ["Zn", 0.8875, 0.1552, 0.7563], ["Zn", 0.3041, 0.9752, 0.4346], ["Zn", 0.2096, 0.6017, 0.8472], ["Zn", 0.7449, 0.5461, 0.7476], ["Zn", 0.2254, 0.4232, 0.7011], ["O", 0.6719, 0.9867, 0.9051], ["O", 0.5451, 0.1802, 0.5853], ["O", 0.8044, 0.4093, 0.769], ["O", 0.5584, 0.8725, 0.4001], ["Zn", 0.2612, 0.9907, 0.2294], ["Zn", 0.9398, 0.6271, 0.5567], ["Zn", 0.2948, 0.0421, 0.3467], ["O", 0.1263, 0.3861, 0.6346], ["O", 0.2648, 0.2835, 0.7367], ["Zn", 0.9508, 0.7373, 0.2599], ["Zn", 0.7265, 0.0679, 0.4017], ["Zn", 0.0268, 0.0273, 0.2871], ["N", 0.5325, 0.4689, 0.9004], ["O", 0.9591, 0.5727, 0.3974], ["O", 0.1232, 0.342, 0.4081], ["Zn", 0.8309, 0.8446, 0.7677], ["Zn", 0.4989, 0.6355, 0.7803], ["Zn", 0.5089, 0.2677, 0.452], ["N", 0.3877, 0.336, 0.6171], ["Zn", 0.0757, 0.3036, 0.2413], ["Zn", 0.3698, 0.7401, 0.4244], ["O", 0.9806, 0.0427, 0.7676], ["N", 0.4608, 0.0794, 0.4738], ["Zn", 0.0565, 0.38, 0.5625], ["O", 0.8692, 0.2272, 0.5819], ["O", 0.8299, 0.7601, 0.8353], ["O", 0.5722, 0.5057, 0.7832], ["O", 0.9561, 0.7269, 0.4975], ["Zn", 0.7888, 0.5929, 0.3794], ["Zn", 0.0763, 0.7019, 0.4499], ["Zn", 0.9725, 0.8937, 0.3815], ["O", 0.7359, 0.2514, 0.2527], ["O", 0.6497, 0.8068, 0.7372], ["Zn", 0.7196, 0.2656, 0.6967], ["Zn", 0.1228, 0.0843, 0.7153], ["Zn", 0.4476, 0.3231, 0.7577], ["Zn", 0.571, 0.9045, 0.7919], ["Zn", 0.5923, 0.7636, 0.567], ["O", 0.8215, 0.5635, 0.2236], ["Zn", 0.1847, 0.1902, 0.4032], ["N", 0.7867, 0.0561, 0.4682], ["N", 0.2035, 0.0417, 0.5596], ["O", 0.6177, 0.9136, 0.2833], ["Zn", 0.9868, 0.1863, 0.4627], ["Zn", 0.8825, 0.4431, 0.2591], ["Zn", 0.6482, 0.6052, 0.8543], ["Zn", 0.4751, 0.4361, 0.3874], ["O", 0.841, 0.416, 0.6529], ["Zn", 0.6827, 0.14, 0.8686], ["N", 0.5716, 0.7624, 0.838], ["Zn", 0.7179, 0.8128, 0.2842], ["O", 0.9126, 0.7323, 0.7435], ["N", 0.2265, 0.6703, 0.4729], ["O", 0.4717, 0.0538, 0.3371], ["O", 0.3713, 0.2271, 0.3932], ["Zn", 0.6644, 0.937, 0.6818], ["O", 0.9623, 0.7533, 0.6211], ["Zn", 0.0054, 0.5018, 0.7446], ["Zn", 0.753, 0.8837, 0.8685], ["Zn", 0.7856, 0.8737, 0.4757], ["Zn", 0.1813, 0.4813, 0.4593], ["O", 0.225, 0.0802, 0.2862], ["O", 0.4277, 0.3482, 0.5046], ["N", 0.1757, 0.2805, 0.8552], ["Zn", 0.178, 0.9015, 0.6113], ["Zn", 0.2118, 0.1639, 0.6151], ["Zn", 0.2568, 0.4985, 0.354], ["O", 0.1032, 0.4104, 0.3058], ["O", 0.3937, 0.4514, 0.3253], ["O", 0.4265, 0.5704, 0.4247], ["N", 0.5254, 0.164, 0.8472], ["Zn", 0.4505, 0.5386, 0.4963], ["Zn", 0.494, 0.319, 0.6672], ["O", 0.315, 0.5856, 0.8966], ["Zn", 0.5951, 0.0237, 0.4866], ["N", 0.7941, 0.2043, 0.3522], ["O", 0.277, 0.3637, 0.2301], ["O", 0.0332, 0.4458, 0.2159], ["Zn", 0.7927, 0.565, 0.6364], ["Zn", 0.0055, 0.7593, 0.816], ["O", 0.3858, 0.5979, 0.6728], ["Zn", 0.0556, 0.7768, 0.6959], ["Zn", 0.3229, 0.7376, 0.6606], ["Zn", 0.6528, 0.4951, 0.2705], ["Zn", 0.9905, 0.2401, 0.3469], ["Zn", 0.1734, 0.5946, 0.2657], ["Zn", 0.1217, 0.7148, 0.3531], ["O", 0.6491, 0.5267, 0.6825], ["Zn", 0.2471, 0.7139, 0.7606], ["Zn", 0.7487, 0.3077, 0.5892], ["O", 0.6175, 0.6385, 0.2529], ["H", 0.0353, 0.4669, 0.1814], ["H", 0.7903, 0.5614, 0.1902], ["H", 0.3013, 0.351, 0.197], ["H", 0.0294, 0.8859, 0.1837], ["H", 0.2785, 0.5858, 0.929], ["H", 0.9688, 0.0074, 0.9161], ["H", 0.5758, 0.9219, 0.9141], ["H", 0.4953, 0.7334, 0.8641]]}, "structure_after_r2scan": {"lattice_angstrom": [[10.97, 0.0, 0.0], [-5.485, 9.5, 0.0], [0.0, 0.0, 27.177]], "sites_fractional": [["W", 0.1536, 0.7538, 0.0535], ["S", 0.8177, 0.4176, 0.9969], ["S", 0.8213, 0.4187, 0.1126], ["W", 0.3199, 0.0843, 0.0551], ["S", 0.9845, 0.7521, 0.9965], ["S", 0.9863, 0.7514, 0.1114], ["W", 0.1528, 0.2513, 0.0547], ["S", 0.8189, 0.9176, 0.9977], ["S", 0.8199, 0.9194, 0.1131], ["W", 0.3206, 0.5859, 0.0545], ["S", 0.9866, 0.2509, 0.9962], ["S", 0.9864, 0.2518, 0.1124], ["W", 0.4864, 0.9195, 0.0549], ["S", 0.1524, 0.5851, 0.9967], ["S", 0.1533, 0.5868, 0.1108], ["W", 0.4876, 0.4189, 0.0551], ["S", 0.1532, 0.0847, 0.997], ["S", 0.1531, 0.0853, 0.1129], ["W", 0.6535, 0.7514, 0.0556], ["S", 0.3212, 0.4178, 0.9974], ["S", 0.3194, 0.419, 0.1121], ["W", 0.8195, 0.0857, 0.0546], ["S", 0.4879, 0.7526, 0.9974], ["S", 0.4861, 0.7525, 0.1129], ["W", 0.6527, 0.2519, 0.0558], ["S", 0.3214, 0.9203, 0.9961], ["S", 0.3196, 0.9175, 0.1124], ["W", 0.8183, 0.5845, 0.0547], ["S", 0.4869, 0.2519, 0.9977], ["S", 0.4855, 0.2512, 0.1136], ["W", 0.9862, 0.9189, 0.055], ["S", 0.6523, 0.585, 0.997], ["S", 0.6533, 0.5846, 0.1135], ["W", 0.9857, 0.4172, 0.0541], ["S", 0.653, 0.0883, 0.9979], ["S", 0.653, 0.0842, 0.1131], ["O", 0.6542, 0.4471, 0.4353], ["Zn", 0.578, 0.6383, 0.6802], ["Zn", 0.3905, 0.9937, 0.714], ["O", 0.1093, 0.8605, 0.2164], ["Zn", 0.6389, 0.222, 0.3139], ["O", 0.3732, 0.675, 0.2449], ["Zn", 0.0945, 0.066, 0.8325], ["Zn", 0.1807, 0.3391, 0.7914], ["Zn", 0.5027, 0.9719, 0.6061], ["O", 0.72, 0.4443, 0.3368], ["O", 0.1506, 0.9301, 0.8254], ["O", 0.641, 0.6825, 0.5086], ["Zn", 0.808, 0.0535, 0.5449], ["Zn", 0.6147, 0.196, 0.7851], ["Zn", 0.2637, 0.6868, 0.5437], ["O", 0.9655, 0.1161, 0.2533], ["Zn", 0.0448, 0.5077, 0.6442], ["O", 0.9145, 0.829, 0.3061], ["Zn", 0.887, 0.8774, 0.6149], ["Zn", 0.593, 0.1785, 0.2176], ["O", 0.299, 0.8155, 0.598], ["Zn", 0.4881, 0.8677, 0.3308], ["O", 0.8823, 0.9268, 0.5455], ["Zn", 0.3913, 0.0805, 0.5442], ["Zn", 0.9443, 0.1889, 0.6467], ["O", 0.0374, 0.3273, 0.7437], ["O", 0.3866, 0.5982, 0.5554], ["Zn", 0.3719, 0.2762, 0.2839], ["Zn", 0.8987, 0.4223, 0.8354], ["Zn", 0.4829, 0.8657, 0.2297], ["Zn", 0.7545, 0.61, 0.4787], ["O", 0.3845, 0.8832, 0.7763], ["O", 0.1287, 0.3185, 0.5113], ["O", 0.5457, 0.2927, 0.2608], ["N", 0.5216, 0.1977, 0.7194], ["N", 0.0585, 0.5969, 0.8137], ["O", 0.7345, 0.4697, 0.5676], ["N", 0.1611, 0.8758, 0.3928], ["O", 0.1089, 0.0791, 0.4649], ["O", 0.5973, 0.9344, 0.5531], ["N", 0.8032, 0.7599, 0.4157], ["O", 0.0626, 0.5476, 0.5726], ["O", 0.2026, 0.9574, 0.6869], ["Zn", 0.0453, 0.9242, 0.5157], ["Zn", 0.5306, 0.3822, 0.5659], ["Zn", 0.3378, 0.4711, 0.6101], ["Zn", 0.8004, 0.1103, 0.2806], ["O", 0.6849, 0.7956, 0.6323], ["O", 0.712, 0.0786, 0.7963], ["O", 0.2928, 0.5504, 0.7829], ["N", 0.4521, 0.0006, 0.199], ["Zn", 0.9972, 0.2341, 0.8814], ["Zn", 0.6153, 0.7159, 0.4024], ["N", 0.1323, 0.6376, 0.6988], ["Zn", 0.5215, 0.289, 0.8782], ["O", 0.0439, 0.0873, 0.3604], ["Zn", 0.3394, 0.3928, 0.8862], ["O", 0.8574, 0.2823, 0.8818], ["O", 0.0389, 0.6058, 0.2947], ["O", 0.3072, 0.6889, 0.3513], ["O", 0.9314, 0.0178, 0.8844], ["Zn", 0.3405, 0.9903, 0.8279], ["O", 0.7869, 0.1173, 0.691], ["Zn", 0.4509, 0.5608, 0.2604], ["Zn", 0.23, 0.2084, 0.5182], ["O", 0.0213, 0.0603, 0.649], ["Zn", 0.8703, 0.3924, 0.3681], ["O", 0.4811, 0.9083, 0.6741], ["Zn", 0.8802, 0.1359, 0.7572], ["Zn", 0.3055, 0.9699, 0.4397], ["Zn", 0.1972, 0.5773, 0.8468], ["Zn", 0.7355, 0.5234, 0.7474], ["Zn", 0.2189, 0.409, 0.701], ["O", 0.6628, 0.9615, 0.9106], ["O", 0.5393, 0.1681, 0.5977], ["O", 0.793, 0.385, 0.7691], ["O", 0.567, 0.8672, 0.3974], ["Zn", 0.3021, 0.9937, 0.2345], ["Zn", 0.9425, 0.6221, 0.5589], ["Zn", 0.3108, 0.0312, 0.3484], ["O", 0.1203, 0.3711, 0.6347], ["O", 0.2567, 0.2672, 0.7351], ["Zn", 0.9819, 0.7329, 0.2657], ["Zn", 0.731, 0.0622, 0.4005], ["Zn", 0.049, 0.0303, 0.2908], ["N", 0.5273, 0.447, 0.9011], ["O", 0.967, 0.5653, 0.3994], ["O", 0.1314, 0.3311, 0.4125], ["Zn", 0.8237, 0.824, 0.7684], ["Zn", 0.4906, 0.6144, 0.7812], ["Zn", 0.5114, 0.264, 0.4573], ["N", 0.3836, 0.3245, 0.6156], ["Zn", 0.1129, 0.3019, 0.2446], ["Zn", 0.3772, 0.7365, 0.4236], ["O", 0.9732, 0.0226, 0.7676], ["N", 0.4623, 0.0754, 0.4798], ["Zn", 0.0508, 0.3683, 0.563], ["O", 0.8628, 0.2176, 0.5824], ["O", 0.8221, 0.7408, 0.8363], ["O", 0.5634, 0.4841, 0.7839], ["O", 0.958, 0.7196, 0.4991], ["Zn", 0.8092, 0.6004, 0.3859], ["Zn", 0.082, 0.6982, 0.4526], ["Zn", 0.9841, 0.8944, 0.3845], ["O", 0.7711, 0.255, 0.2497], ["O", 0.6421, 0.7848, 0.7381], ["Zn", 0.7172, 0.2504, 0.6982], ["Zn", 0.1151, 0.0672, 0.7151], ["Zn", 0.4451, 0.3112, 0.7496], ["Zn", 0.5629, 0.8838, 0.7917], ["Zn", 0.5877, 0.7524, 0.5674], ["O", 0.8478, 0.5656, 0.2243], ["Zn", 0.2048, 0.1899, 0.4044], ["N", 0.7883, 0.0501, 0.4683], ["N", 0.2027, 0.033, 0.5615], ["O", 0.644, 0.9125, 0.281], ["Zn", 0.9913, 0.174, 0.4624], ["Zn", 0.9197, 0.4427, 0.2459], ["Zn", 0.6406, 0.5848, 0.8541], ["Zn", 0.5379, 0.4048, 0.3726], ["O", 0.837, 0.4031, 0.6542], ["Zn", 0.6745, 0.1135, 0.871], ["N", 0.5637, 0.7429, 0.8388], ["Zn", 0.7429, 0.8104, 0.2805], ["O", 0.9031, 0.71, 0.744], ["N", 0.233, 0.6668, 0.473], ["O", 0.4792, 0.0377, 0.327], ["O", 0.3867, 0.2138, 0.3927], ["Zn", 0.6606, 0.9167, 0.6832], ["O", 0.958, 0.7398, 0.6225], ["Zn", 0.997, 0.4825, 0.7456], ["Zn", 0.745, 0.865, 0.8692], ["Zn", 0.7827, 0.8656, 0.4758], ["Zn", 0.1801, 0.4742, 0.4618], ["O", 0.2442, 0.0755, 0.2864], ["O", 0.4256, 0.3463, 0.5041], ["N", 0.1685, 0.2615, 0.8552], ["Zn", 0.1781, 0.8942, 0.6134], ["Zn", 0.2024, 0.1564, 0.6152], ["Zn", 0.2979, 0.4864, 0.3619], ["O", 0.1487, 0.3982, 0.3103], ["O", 0.4331, 0.4486, 0.3248], ["O", 0.4252, 0.5726, 0.4226], ["N", 0.518, 0.138, 0.849], ["Zn", 0.4472, 0.5347, 0.4928], ["Zn", 0.4887, 0.2756, 0.6588], ["O", 0.3031, 0.5633, 0.8965], ["Zn", 0.6002, 0.0215, 0.4876], ["N", 0.8062, 0.2026, 0.3505], ["O", 0.3123, 0.3627, 0.2298], ["O", 0.0824, 0.4484, 0.2158], ["Zn", 0.7887, 0.5528, 0.6387], ["Zn", 0.9965, 0.7374, 0.8166], ["O", 0.3795, 0.582, 0.6729], ["Zn", 0.0492, 0.7592, 0.6971], ["Zn", 0.3165, 0.7211, 0.6614], ["Zn", 0.6763, 0.4908, 0.27], ["Zn", 0.0073, 0.2462, 0.3515], ["Zn", 0.2036, 0.5875, 0.2809], ["Zn", 0.1326, 0.7057, 0.3568], ["O", 0.6376, 0.5011, 0.6825], ["Zn", 0.2408, 0.6945, 0.7609], ["Zn", 0.7428, 0.2977, 0.5907], ["O", 0.644, 0.6356, 0.2486], ["H", 0.1311, 0.5049, 0.1875], ["H", 0.8154, 0.5788, 0.1929], ["H", 0.335, 0.3495, 0.1966], ["H", 0.1038, 0.8071, 0.1875], ["H", 0.2694, 0.5698, 0.9287], ["H", 0.9613, 0.9962, 0.915], ["H", 0.5641, 0.8944, 0.9151], ["H", 0.4864, 0.7145, 0.8645]]}, "definitions": "The barrier for holes is the channel's valence edge less the insulator's, and that for electrons is the insulator's conduction edge less the channel's. By our own rule, the glass's valence edge passes over one filled level for every 20 anions, which in oxides usually puts it 0.2 to 0.7 eV under the highest, and with nitrogen can put it further. Its conduction edge passes over up to as many empty levels that are spread over fewer than ten atoms.", "run_times": ["r²SCAN and HSE06 on the channel in our DFT code, 2 runs (3 to 12 atoms): 22 to 28 s each on 16 vCPUs (AMD EPYC, Intel Xeon).", "melt, quench and vibrations of the glass with PET-MAD, 6 runs (147 atoms): 2,649 to 4,424 s each on 4 vCPUs (AMD EPYC).", "r²SCAN relaxation of the glass in our DFT code, with no result: 371 s on 16 vCPUs (AMD EPYC).", "r²SCAN relaxation of the glass in our DFT code, 5 runs (147 atoms): 238 to 810 s each on 16 vCPUs (AMD EPYC, Intel Xeon).", "levels of the glass in our DFT code, once with HSE06 and twice with dielectric-dependent PBE0, 5 runs (147 atoms): 733 to 990 s each on 16 vCPUs (AMD EPYC).", "melt and quench of the film with PET-MAD, 16 runs (172 atoms): 2,183 to 4,288 s each on 4 vCPUs (AMD EPYC).", "relaxation of the sheet on the film with PET-MAD and D3, 16 runs (208 atoms): 386 to 976 s each on 4 vCPUs (AMD EPYC, Intel Xeon).", "r²SCAN+rVV10 relaxation of the stack in our DFT code, 16 runs (208 atoms): 102 to 219 s each on 16 vCPUs (AMD EPYC, Intel Xeon)."]}